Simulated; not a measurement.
{"material": "amorphous SiO₂/largely crystalline HfO₂ with an oxide layer of 50% V and 50% Y, at 3.6×10¹⁴ cations/cm²", "family": "thinner and thicker dipole layers between amorphous silica and largely crystalline hafnia", "design": {"dopant": "V", "codopant": "Y", "share": 50, "cations": 4}, "added_cations_1e14_per_cm2": {"V": 1.81, "Y": 1.81}, "method": "Learned potentials made this structure. NEP89 quenched the two films, and PET-MAD relaxed them, and then, with every mass set to 25 u, melted the middle of the stack at 5000 K, held it at 3200 K for 4.5 ps, cooled it to 1400 K in 9 ps and then to 100 K, and relaxed it. r²SCAN at 500 eV (PAW, Γ point, dipole correction) then relaxed it for up to 12 steps, towards 0.12 eV/Å. Atoms tagged 0 stayed where the potentials put them, and those tagged 2 moved as one body. The undoped stacks' and crystalline oxides' values were calculated beforehand in the DFT code, with the same PAW files. A threshold shift is the vacuum step of a blank, which is the same stack with a layer of HfO₂, less this stack's. The blank's layer has as many cations as this one. What HSE06 adds to the blank is taken from a blank with eight. No cell was tested for whether bonds still join the silica to the hafnia.", "check_against_measurements": "At this dose the method failed its check. With La, Al and Y, mean shifts from the blank were 0.165 V off, where predicting no shift gives 0.166, though the three came out in the measured order. From the stack with no layer, which wasn't the check's zero, they were 0.05 V off. The measured values were interpolated or scaled from other doses, and the other elements and quantities are unchecked at this one. No measured shift was compared for V. Measured with Y alone, in other stacks: −0.14 V for 0.1 nm of its oxide, and −0.22 V for 0.7 nm (Zheng et al., IEEE Transactions on Electron Devices, 2022).", "limits": "There is no silicon channel, gate metal or fixed charge, and the layer was put at the interface by hand. The potentials have no explicit long-range electrostatics. PET-MAD's energies favour large dipoles more than r²SCAN's do, so it probably exaggerates differences between layers. The slab's free faces can set its gap. The melt's height is fixed by an assumed volume for each oxide, which the added thickness mostly repeats.", "note": "This is one small glass. Its step scatters from glass to glass by 0.6 to 1.2 V, depending on the layer, so only the mean of many is a prediction. A state's shares are as the DFT code divides it among the atoms, and another division would give other shares.", "zero_of_the_shifts": "The blank only adds HfO₂ to HfO₂, which should shift nothing, yet its vacuum step lies 0.21 ± 0.05 V from that of the stack with no layer, for an unknown cause. So the zero of these shifts is unsure by about that much, and those from the blank were mostly more negative than the measured ones. This layer's mean shift is negative from the blank and positive from the stack with no layer, so the calculation doesn't show which way it moves a threshold.", "threshold_shift_of_all_cells_V": {"mean": -0.202, "standard_error": 0.075, "cells": 128, "mean_from_the_stack_with_no_layer": 0.011}, "r2SCAN": {"vacuum_step_hafnia_less_silica_eV": -1.837, "slab_gap_eV": 2.259, "highest_filled_state_shares": {"Si": 0.01, "O": 0.95, "Hf": 0.01, "Y": 0.03, "V": 0.0}, "lowest_empty_state_shares": {"Si": 0.0, "O": 0.28, "Hf": 0.03, "Y": 0.01, "V": 0.68}, "threshold_shift_V": 0.306, "largest_force_left_eV_per_angstrom": 0.074, "dopants": {"V": {"effective_coordination_number": 3.92, "oxygen_bond_angstrom": 1.724, "share_of_its_oxygens_on_Si": 0.0, "share_of_its_oxygens_on_Hf": 0.88}, "Y": {"effective_coordination_number": 4.2, "oxygen_bond_angstrom": 2.221, "share_of_its_oxygens_on_Si": 0.2, "share_of_its_oxygens_on_Hf": 0.7}}, "Si_O_Si_bridges": 45, "oxygens_on_one_Si": 6, "O_O_bonds": 0}, "structure_from_the_learned_potentials": {"cell_angstrom": [10.5, 10.5, 28.0], "elements": "Si O O Si O O O O O O O O O O Si O O O O Si O Si O Si O O O Si O O Si O Si Si O O O O O Si O O Si Si Si Si Si O O O O O O Si Si O O O Si Si Si Si O O O O O O Si Si O O O O Hf O O Hf Hf O O Hf O O O O O Hf Hf O O Hf Hf O O Hf O O O O O Hf O O O Hf Hf Hf O O Hf O O O Hf O O O O O O O O Hf O Hf Hf Hf Hf O O O O O O O O Hf Hf Hf Hf O O O O O O Y Y O V V O O O O", "tags": "100111110011010010000000101011011001100100010100000110010011110011111001221221222221111112221121211121212221121212221122112211212111221212221111111111111111", "positions_angstrom": [[5.604, 5.192, 9.863], [6.033, 1.217, 6.251], [3.886, 8.082, 8.567], [3.221, 3.34, 10.99], [2.813, 1.809, 14.372], [0.806, 6.369, 11.821], [0.092, 0.277, 9.412], [6.97, 4.384, 10.228], [4.447, 2.524, 7.978], [1.002, 2.716, 5.214], [3.972, 2.526, 12.186], [7.904, 2.267, 11.435], [8.086, 0.843, 7.937], [1.448, 7.763, 9.651], [3.244, 1.565, 8.507], [6.092, 9.52, 7.783], [1.775, 3.999, 11.4], [9.304, 9.105, 7.986], [6.905, 5.936, 5.98], [1.547, 9.244, 5.818], [5.449, 5.414, 8.23], [9.769, 4.477, 8.447], [0.288, 3.91, 7.347], [2.596, 6.413, 5.941], [8.272, 10.356, 10.339], [10.462, 9.365, 5.539], [6.384, 3.047, 18.964], [6.982, 0.121, 6.953], [2.819, 8.196, 11.803], [4.258, 4.419, 10.376], [2.14, 1.703, 5.829], [9.496, 4.351, 11.59], [6.168, 6.629, 12.347], [4.805, 9.402, 8.754], [7.857, 9.764, 5.885], [9.029, 3.287, 9.244], [5.059, 7.46, 13.189], [8.753, 5.523, 7.757], [1.642, 5.239, 5.343], [4.085, 1.464, 13.418], [5.622, 3.816, 6.078], [9.032, 7.354, 5.922], [8.516, 5.862, 6.193], [8.528, 0.791, 11.669], [4.952, 2.414, 6.427], [0.601, 10.469, 10.942], [9.152, 8.893, 6.35], [4.192, 6.049, 5.921], [2.104, 0.169, 5.277], [2.278, 7.878, 5.236], [9.487, 4.816, 5.332], [2.823, 2.226, 9.89], [2.225, 0.05, 10.992], [5.515, 5.344, 6.594], [2.284, 7.912, 8.318], [4.768, 9.598, 10.428], [2.138, 6.531, 7.496], [2.01, 1.713, 7.465], [9.067, 10.428, 8.912], [1.336, 7.775, 11.254], [0.464, 4.936, 11.113], [8.313, 3.619, 10.678], [3.814, 0.082, 8.345], [1.738, 9.137, 7.421], [0.232, 5.217, 9.534], [10.172, 0.93, 11.873], [5.76, 6.561, 10.734], [3.979, 10.346, 12.912], [3.515, 9.645, 11.494], [0.465, 4.179, 5.756], [3.65, 2.209, 5.479], [7.599, 7.405, 12.615], [7.264, 10.1, 22.719], [2.016, 3.089, 22.737], [6.855, 8.366, 18.623], [2.017, 10.094, 22.725], [4.46, 6.586, 22.786], [10.131, 8.328, 18.641], [5.889, 3.089, 21.245], [9.704, 3.093, 22.783], [7.264, 3.097, 22.713], [0.644, 10.095, 21.253], [9.705, 6.596, 22.777], [7.41, 6.438, 15.324], [3.439, 6.162, 18.497], [5.35, 8.05, 17.22], [8.453, 9.639, 18.357], [4.865, 2.73, 17.429], [7.38, 5.12, 18.629], [2.016, 6.596, 22.735], [4.46, 3.084, 22.781], [0.646, 3.096, 21.262], [1.717, 4.955, 18.549], [6.39, 1.347, 16.896], [10.029, 4.844, 20.967], [0.59, 9.728, 15.559], [2.052, 8.342, 20.773], [0.69, 10.08, 19.155], [5.799, 4.96, 17.257], [9.118, 1.744, 17.604], [7.301, 8.344, 20.768], [8.203, 7.925, 14.401], [10.027, 8.345, 20.961], [8.417, 6.971, 18.47], [2.055, 4.847, 20.78], [8.559, 8.344, 22.35], [3.308, 1.337, 22.358], [7.438, 1.052, 18.588], [0.592, 6.6, 19.187], [7.302, 4.852, 20.764], [1.757, 1.281, 18.521], [4.459, 10.087, 22.783], [6.009, 6.552, 19.174], [9.705, 10.094, 22.776], [8.555, 1.344, 22.347], [7.299, 1.345, 20.761], [1.3, 0.625, 16.696], [3.805, 6.52, 15.902], [10.028, 1.348, 20.963], [4.772, 1.338, 20.962], [2.209, 8.61, 14.894], [4.565, 3.458, 15.558], [4.778, 4.84, 20.97], [3.308, 8.336, 22.359], [3.698, 1.337, 18.209], [1.378, 6.706, 15.218], [8.556, 4.844, 22.35], [7.272, 0.62, 14.811], [5.89, 10.09, 21.251], [6.069, 10.145, 19.154], [2.903, 3.632, 17.429], [2.063, 5.086, 14.29], [2.052, 1.349, 20.773], [4.776, 8.338, 20.968], [8.694, 4.367, 17.285], [7.266, 6.596, 22.729], [7.827, 0.203, 12.961], [0.646, 6.595, 21.258], [5.895, 6.59, 21.256], [3.311, 4.838, 22.363], [2.442, 3.528, 15.387], [0.283, 8.975, 11.554], [0.47, 8.313, 16.902], [0.91, 3.095, 19.092], [1.133, 5.544, 16.777], [8.121, 2.696, 15.157], [6.611, 9.27, 15.045], [6.523, 4.501, 14.869], [4.509, 8.526, 14.811], [6.241, 5.112, 12.931], [4.642, 6.432, 17.365], [9.287, 2.98, 16.434], [5.544, 1.425, 14.125], [10.18, 7.456, 14.532], [9.154, 10.036, 15.17], [0.363, 3.086, 15.846]]}, "structure_after_r2SCAN": {"cell_angstrom": [10.5, 10.5, 28.0], "elements": "Si O O Si O O O O O O O O O O Si O O O O Si O Si O Si O O O Si O O Si O Si Si O O O O O Si O O Si Si Si Si Si O O O O O O Si Si O O O Si Si Si Si O O O O O O Si Si O O O O Hf O O Hf Hf O O Hf O O O O O Hf Hf O O Hf Hf O O Hf O O O O O Hf O O O Hf Hf Hf O O Hf O O O Hf O O O O O O O O Hf O Hf Hf Hf Hf O O O O O O O O Hf Hf Hf Hf O O O O O O Y Y O V V O O O O", "tags": "100111110011010010000000101011011001100100010100000110010011110011111001221221222221111112221121211121212221121212221122112211212111221212221111111111111111", "positions_angstrom": [[5.563, 5.171, 9.848], [6.033, 1.217, 6.251], [3.886, 8.082, 8.567], [3.165, 3.341, 10.974], [2.682, 1.756, 14.349], [0.768, 6.375, 11.821], [0.059, 0.311, 9.41], [6.929, 4.365, 10.216], [4.447, 2.524, 7.978], [1.002, 2.716, 5.214], [3.878, 2.535, 12.194], [7.876, 2.255, 11.392], [8.086, 0.843, 7.937], [1.42, 7.759, 9.633], [3.244, 1.565, 8.507], [6.092, 9.52, 7.783], [1.717, 3.99, 11.367], [9.304, 9.105, 7.986], [6.905, 5.936, 5.98], [1.547, 9.244, 5.818], [5.449, 5.414, 8.23], [9.769, 4.477, 8.447], [0.288, 3.91, 7.347], [2.596, 6.413, 5.941], [8.245, 10.325, 10.32], [10.462, 9.365, 5.539], [6.124, 2.959, 18.873], [6.982, 0.121, 6.953], [2.767, 8.199, 11.782], [4.214, 4.404, 10.359], [2.14, 1.703, 5.829], [9.448, 4.363, 11.578], [6.072, 6.602, 12.31], [4.805, 9.402, 8.754], [7.857, 9.764, 5.885], [9.02, 3.287, 9.234], [4.948, 7.403, 13.152], [8.753, 5.523, 7.757], [1.642, 5.239, 5.343], [3.971, 1.452, 13.4], [5.622, 3.816, 6.078], [9.032, 7.354, 5.922], [8.516, 5.862, 6.193], [8.471, 0.774, 11.64], [4.952, 2.414, 6.427], [0.554, 10.47, 10.932], [9.152, 8.893, 6.35], [4.192, 6.049, 5.921], [2.104, 0.169, 5.277], [2.278, 7.878, 5.236], [9.487, 4.816, 5.332], [2.803, 2.211, 9.886], [2.176, 0.046, 10.969], [5.515, 5.344, 6.594], [2.284, 7.912, 8.318], [4.738, 9.601, 10.432], [2.138, 6.531, 7.496], [2.01, 1.713, 7.465], [9.052, 10.423, 8.902], [1.292, 7.775, 11.228], [0.42, 4.943, 11.107], [8.282, 3.617, 10.654], [3.814, 0.082, 8.345], [1.738, 9.137, 7.421], [0.204, 5.238, 9.534], [10.112, 0.905, 11.883], [5.691, 6.549, 10.701], [3.888, 10.339, 12.897], [3.464, 9.643, 11.47], [0.465, 4.179, 5.756], [3.65, 2.209, 5.479], [7.484, 7.401, 12.562], [7.042, 10.014, 22.597], [1.794, 3.003, 22.614], [6.655, 8.294, 18.498], [1.794, 10.008, 22.602], [4.237, 6.5, 22.663], [9.948, 8.241, 18.518], [5.666, 3.004, 21.123], [9.481, 3.007, 22.66], [7.041, 3.011, 22.59], [0.421, 10.009, 21.13], [9.483, 6.511, 22.654], [7.249, 6.423, 15.286], [3.253, 6.055, 18.391], [5.141, 7.977, 17.106], [8.251, 9.559, 18.237], [4.672, 2.587, 17.34], [7.198, 5.067, 18.524], [1.793, 6.511, 22.613], [4.237, 2.998, 22.658], [0.423, 3.01, 21.139], [1.524, 4.86, 18.433], [6.239, 1.261, 16.811], [9.806, 4.758, 20.845], [0.433, 9.615, 15.431], [1.83, 8.256, 20.651], [0.482, 9.996, 19.036], [5.649, 4.914, 17.148], [8.951, 1.66, 17.539], [7.078, 8.258, 20.646], [8.051, 7.903, 14.356], [9.804, 8.26, 20.839], [8.218, 6.888, 18.386], [1.833, 4.761, 20.658], [8.336, 8.259, 22.228], [3.086, 1.251, 22.236], [7.262, 0.953, 18.497], [0.388, 6.501, 19.057], [7.08, 4.766, 20.641], [1.555, 1.197, 18.387], [4.236, 10.001, 22.661], [5.797, 6.483, 19.052], [9.483, 10.009, 22.653], [8.333, 1.258, 22.224], [7.076, 1.259, 20.639], [1.083, 0.522, 16.582], [3.667, 6.398, 15.8], [9.805, 1.262, 20.84], [4.55, 1.252, 20.839], [2.069, 8.5, 14.799], [4.399, 3.421, 15.507], [4.555, 4.755, 20.848], [3.085, 8.25, 22.236], [3.499, 1.17, 18.051], [1.221, 6.616, 15.056], [8.333, 4.758, 22.228], [7.136, 0.569, 14.749], [5.667, 10.004, 21.128], [5.868, 10.06, 19.037], [2.722, 3.497, 17.39], [1.922, 4.997, 14.145], [1.83, 1.263, 20.651], [4.553, 8.252, 20.845], [8.511, 4.302, 17.185], [7.043, 6.51, 22.607], [7.717, 0.192, 12.905], [0.424, 6.509, 21.136], [5.672, 6.505, 21.133], [3.088, 4.752, 22.241], [2.298, 3.499, 15.321], [0.232, 8.969, 11.526], [0.282, 8.219, 16.792], [0.678, 3.011, 18.974], [1.044, 5.438, 16.624], [7.989, 2.627, 15.087], [6.448, 9.238, 14.98], [6.378, 4.465, 14.82], [4.364, 8.448, 14.776], [6.171, 5.083, 12.883], [4.472, 6.335, 17.278], [9.133, 2.901, 16.371], [5.434, 1.432, 14.091], [10.029, 7.405, 14.421], [8.99, 9.929, 15.087], [0.202, 3.014, 15.788]]}, "run_times": ["melt and quench of 2 cells with the learned potential PET-MAD, 64 runs (156 atoms): 1,928 to 7,287 s each on 4 vCPUs (AMD EPYC, Intel Xeon).", "r²SCAN relaxation, 128 runs (156 atoms): 80 to 894 s each on 16 vCPUs (AMD EPYC, Intel Xeon).", "HSE06 single point, 4 runs (156 atoms): 507 to 569 s each on 16 vCPUs (AMD EPYC)."]}